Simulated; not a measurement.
{"material": "amorphous In₅₄Sn₃₂Ga₁₄ oxide", "nominal_atomic_percent": {"Ga": 5.26, "In": 20.3, "O": 62.41, "Sn": 12.03}, "how_its_cells_were_made": "The learned potential PET-MAD-S 1.6 cooled 6 melts of about 100 atoms (starting temperature 3600 to 4100 K) at 78 to 89 K/ps, with its pressure corrected to DFT's, to 45% of their starting temperature, and then to 300 K in a few ps. VASP, in r²SCAN+rVV10 without spin, then relaxed each glass's atoms and volume at 0 K. Springs kept the hot anions from pairing. So fast a quench leaves more disorder than a real glass has, and the composition may really crystallise or unmix.", "cells": 6, "density": {"method": "The volume that VASP's r²SCAN+rVV10 gave after the learned potential's quench.", "known_error": "It was 4% from the measured density (root mean square) in 45 oxide glasses and dense films.", "g_per_cm3": 6.63}, "thermal_conductivity": {"method": "Calculated by the harmonic theory of Allen and Feldman, in r²SCAN+rVV10 without spin, by our plane-wave PAW DFT code. That relaxed each cell's atoms again at its volume, to 0.003 eV/Å, and found its force constants by perturbation theory, at 500 eV and Γ. They were interpolated to 4×4×4 wavevectors, with the long-ranged forces of the Born charges. A mode's diffusivity sums its couplings to the others by the heat flux, and we gave that sum's delta function a Gaussian's standard deviation of 1 to 1.1 meV, which is four spacings of the lower half of the modes. The modes have Bose–Einstein statistics, and the structure is frozen at every temperature. Anharmonicity, the long free paths of sound waves, any electrons' heat and a film's interfaces are left out.", "known_error": "It usually reads low, and it failed its check on films. For about 55 bulk oxide glasses at room temperature, it gave a median 0.8 of the measured value, and 0.65 to 1.1 for eight in ten. About a quarter of those were measured as diffusivities, which we multiplied by our own heat capacities. For 19 oxide and nitride films the median was 0.8 too, but that range was 0.5 to 1.6, and it predicted the changes between one laboratory's films no better than assuming none. In–Zn and In–Ga–Zn oxides read 0.45 to 0.75, and no oxide of Hf or Zr could be checked. Other temperatures are nearly unchecked, and the cold values can be much lower still, as Si₃N₄'s was at 100 K.", "numerical_tests": "In tests on three to fourteen oxide cells each, other k-points, a higher cutoff or HSE06 moved the value at 300 K by under 2%. Twice the atoms moved Al₂O₃'s by 2%, and SiO₂'s by −1 ± 8%. VASP's force constants, with our own sum, agreed within 3% in two cells.", "at_300_k_w_per_m_k": 0.802, "its_standard_error_over_the_cells": 0.01, "by_cell_at_300_k_w_per_m_k": {"1": 0.807, "2": 0.759, "3": 0.851, "4": 0.806, "5": 0.816, "6": 0.772}, "thermal_diffusivity_at_300_k_mm2_per_s": 0.322, "by_temperature_w_per_m_k": {"100 K": 0.443, "150 K": 0.586, "200 K": 0.685, "250 K": 0.754, "300 K": 0.802, "400 K": 0.86, "500 K": 0.892, "600 K": 0.91}}, "minimum_thermal_conductivity": {"method": "Cahill and Pohl's formula, for comparison, with the speeds of sound from Voigt's averages of VASP's r²SCAN+rVV10 elastic constants. For those a learned potential proposed how the ions follow a strain.", "known_error": "For about 75 oxides and nitrides, the value at 300 K was a median 1.0 times the measured one, and 0.7 to 1.6 for eight in ten. Such cells' Young's moduli average about a fifth under the measured ones, so the speeds are probably a tenth low.", "longitudinal_and_transverse_speeds_km_per_s": [5.14, 2.65], "at_300_k_w_per_m_k": 0.94, "at_high_temperature_w_per_m_k": 1.1}, "thermodynamics": {"method": "Our harmonic sums over the same r²SCAN+rVV10 modes of our DFT code, at constant volume.", "known_error": "They weren't checked against measurements. They leave out anharmonicity, expansion, the glass transition and the configurational entropy.", "heat_capacity_j_per_g_k": {"100 K": 0.164, "150 K": 0.241, "200 K": 0.3, "250 K": 0.344, "300 K": 0.376, "400 K": 0.416, "500 K": 0.439, "600 K": 0.452}, "vibrational_entropy_at_300_k_j_per_k_and_mole_of_atoms": 21.0, "zero_point_energy_mev_per_atom": 64.7}, "vibrations": {"method": "Our sums over the same harmonic r²SCAN+rVV10 modes and Allen–Feldman diffusivities of our DFT code, with the cells pooled. A participation ratio is 1 where all atoms share a mode's energy equally.", "known_error": "They weren't checked against measurements. In four cells of various glasses, VASP's wavenumbers agreed within about 5 cm⁻¹ (root mean square). So small a cell describes the lowest band poorly, and overstates a localised mode's participation ratio.", "columns": ["per cent of the modes", "their mean diffusivity in mm²/s", "per cent of the conductivity at 300 K", "their mean participation ratio at Γ", "per cent of the infrared intensity at Γ, by the Born charges of every cell"], "by_wavenumber_per_cm": {"0 to 50": [1.6, 0.945, 6.3, 0.15, 0.3], "50 to 100": [8.4, 0.488, 16.2, 0.27, 1.2], "100 to 150": [11.3, 0.429, 18.9, 0.31, 2.1], "150 to 200": [9.9, 0.381, 14.4, 0.37, 4.6], "200 to 250": [8.9, 0.302, 9.9, 0.38, 6.4], "250 to 300": [7.6, 0.211, 5.6, 0.35, 7.2], "300 to 350": [6.5, 0.207, 4.4, 0.3, 9.5], "350 to 400": [5.8, 0.221, 4.0, 0.26, 11.6], "400 to 450": [6.4, 0.261, 4.8, 0.27, 14.9], "450 to 500": [6.6, 0.283, 5.0, 0.28, 13.7], "500 to 550": [6.1, 0.259, 3.9, 0.27, 9.1], "550 to 600": [6.1, 0.222, 3.0, 0.23, 7.0], "600 to 650": [5.0, 0.189, 1.9, 0.2, 5.0], "650 to 700": [4.6, 0.141, 1.2, 0.14, 3.5], "700 to 750": [3.3, 0.092, 0.5, 0.08, 2.6], "750 to 800": [1.5, 0.043, 0.1, 0.04, 1.1], "800 to 850": [0.2, 0.005, 0.0, 0.02, 0.1], "850 to 900": [0.1, 0.003, 0.0, 0.02, 0.0]}}, "dielectric_response": {"method": "Perturbation theory in r²SCAN+rVV10 by our DFT code, on a shifted 2×2×2 mesh, with the ions' part from the harmonic modes at Γ. One soft mode can dominate that part in a cell, so these are medians over every cell.", "known_error": "These weren't themselves checked against measurements. In 356 oxide cells both constants were a median 2% above those of a method in VASP, whose static constant erred by about 25% against measured oxides. That one was 1.6 to 1.8 times too high for five of nine films with much La or Zr, and only 0.4 to 0.6 of the four highest measured constants, those of Nb₂O₅, SrTa₂O₆, LaLuO₃ and a bismuth borate.", "electronic_dielectric_constant": 4.35, "static_dielectric_constant": 16.3, "mean_born_charges_e": {"Ga": 3.0, "In": 3.32, "O": -2.12, "Sn": 4.03}}, "run_times": ["r²SCAN+rVV10 relaxation, perturbation theory with a field and Allen–Feldman sums in our DFT code, 6 runs (96 to 101 atoms): 630 to 792 s each on 16 vCPUs (AMD EPYC)."]}